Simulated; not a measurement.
{"formula": "BaTbAgTe3", "space_group": "Cmcm", "property": "Bader charges", "method": {"name": "r²SCAN+rVV10, with Bader's analysis of the density", "program": "our DFT code", "known_error": "In our tests on ten compounds of lanthanides with 4f in the core, our DFT code's charge on the lanthanide was 0.03 to 0.08 e higher than VASP's, and no other element's differed by more."}, "notes": ["Sites are numbered by element in the order of the structure's list, and are given only where an element's atoms differ by 0.05 e or more.", "A Bader charge is not an oxidation state: in a salt it's usually smaller, and in an alloy it also counts how the atoms share the space.", "Our own script averages the atoms' charges, and gives any maximum of the density on a bond between two like atoms of a non-metal or metalloid to those atoms.", "The values leave out spin–orbit coupling.", "The remaining notes are on the crystal's structure and ground state.", "Tb is calculated as trivalent, with its 4f electrons held in the core, so their moment and levels are left out. Its PAW file is pslibrary's, regenerated with an added f projector that was set by agreement with VASP.", "r²SCAN+rVV10 puts Cu's and Ag's filled d levels too high, so such a compound's gap is typically 0.6 to 1.1 eV too narrow, and can close.", "With spin–orbit coupling a gap in r²SCAN+rVV10 is usually too narrow, so it needn't be nearer the real one than the gap without.", "The ground state's values with spin–orbit coupling are our DFT code's without it, plus the changes that VASP finds in r²SCAN, since our DFT code can't add it with our PAW files that hold 4f electrons in the core."], "caution": "The crystal's structure or ground state is in some doubt; see the notes after the results.", "values": {"mean_charges_e": {"Ag": 0.0, "Ba": 1.42, "Tb": 1.78, "Te": -1.06}, "charges_of_unlike_sites_e": {"Te1": -1.0, "Te2": -1.09}, "mean_basin_volumes_Å3": {"Ag": 22.1, "Ba": 28.3, "Tb": 18.2, "Te": 41.3}}, "structure": {"cell": {"a": 4.503, "b": 14.973, "c": 11.418}, "sites": [["Ag", "4c", 0, 0.4686, 0.25], ["Ba", "4c", 0, 0.755, 0.25], ["Tb", "4a", 0, 0, 0], ["Te", "4c", 0, 0.0799, 0.25], ["Te", "8f", 0, 0.3606, 0.0515]], "relaxed_in": "r²SCAN+rVV10", "starting_structure": "a calculated one from the Open Quantum Materials Database"}, "ground_state": {"method": "r²SCAN+rVV10", "program": "our DFT code", "energy_above_hull_meV_per_atom": 0, "magnetic_order_without_4f_moments": "none"}, "notes_on_the_results": {"notes": ["The remaining notes are on the crystal's structure and ground state.", "The ground state's band edges weren't searched for again with spin–orbit coupling, so its gap with that may be too wide."]}, "run_times": {"this_property": ["Our DFT code, r²SCAN+rVV10 single point with Bader charges (12 atoms, 120 k-points): 45 s on 4 vCPUs (AMD EPYC)."]}}